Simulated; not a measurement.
{"material": "amorphous Al₅₁Si₂₉Ca₂₀ oxide", "nominal_atomic_percent": {"Al": 20.04, "Ca": 7.86, "O": 60.71, "Si": 11.39}, "how_its_cells_were_made": "The learned potential PET-MAD-S 1.6 cooled 6 melts of about 100 atoms (starting temperature 3600 to 4200 K) at 79 to 92 K/ps, with its pressure corrected to DFT's, to 45% of their starting temperature, and then to 300 K in a few ps. VASP, in r²SCAN+rVV10 without spin, then relaxed each glass's atoms and volume at 0 K. Springs kept the hot anions from pairing. So fast a quench leaves more disorder than a real glass has, and the composition may really crystallise or unmix.", "cell": "Number 4 of 6. One cell's values scatter about the glass's.", "atoms_in_the_cell": {"Al": 20, "Ca": 8, "O": 60, "Si": 11}, "structure": {"method": "A learned potential's quench, last relaxed in r²SCAN+rVV10 by our DFT code.", "cubic_cell_side_angstrom": 10.844, "positions_angstrom": {"Al": [[3.69, 1.39, 7.82], [8.95, 6.24, 1.18], [6.58, 9.82, 10.14], [6.66, 5.71, 3.28], [7.95, 2.85, 4.85], [0.92, 2.65, 1.87], [3.71, 6.15, 3.74], [9.79, 8.75, 3.47], [7.76, 0.08, 4.46], [6.07, 2.42, 2.58], [4.23, 5.92, 6.69], [2.63, 4.93, 0.85], [7.47, 7.1, 9.16], [0.06, 6.5, 5.73], [9.88, 4.03, 7.39], [0.89, 10.07, 1.58], [1.65, 10.44, 4.51], [9.27, 8.78, 0.4], [5.21, 0.99, 5.13], [5.61, 3.31, 7.02]], "Ca": [[6.3, 4.18, 0.16], [1.75, 1.54, 10.26], [6.28, 8.66, 2.42], [1.91, 3.57, 4.92], [1.06, 6.95, 2.58], [8.96, 0.81, 1.43], [5.92, 9.29, 6.78], [1.19, 6.37, 8.61]], "O": [[1.63, 6.98, 6.43], [6.11, 6.12, 9.73], [6.31, 2.42, 5.6], [10.03, 3.77, 9.12], [0.26, 5.2, 4.54], [5.21, 10.2, 0.32], [2.97, 10.73, 3.43], [2.67, 7.56, 4.12], [8.27, 4.09, 6.46], [3.93, 2.96, 7.09], [7.48, 1.65, 3.33], [7.24, 6.1, 4.93], [8.52, 1.61, 7.84], [3.5, 1.08, 1.15], [8.52, 4.75, 0.23], [4.61, 0.4, 6.68], [1.93, 1.24, 7.97], [10.22, 5.38, 2.13], [5.84, 1.95, 0.86], [10.53, 0.24, 7.05], [10.21, 2.66, 0.77], [4.73, 1.7, 3.52], [8.15, 2.31, 10.33], [4.15, 4.95, 10.8], [2.02, 8.78, 1.19], [5.83, 5.06, 6.81], [7.5, 6.63, 2.05], [7.75, 9.64, 0.58], [6.68, 8.63, 8.9], [1.05, 0.92, 1.55], [0.21, 2.89, 6.72], [3.97, 7.59, 10.51], [6.07, 10.41, 4.56], [1.74, 6.36, 0.18], [1.45, 1.17, 5.31], [10.39, 10.08, 0.43], [3.6, 5.19, 5.23], [5.24, 6.77, 3.27], [2.43, 2.6, 2.98], [8.82, 7.28, 10.38], [8.04, 10.21, 6.26], [10.84, 3.04, 3.31], [1.79, 3.47, 0.54], [4.19, 7.68, 6.32], [7.85, 6.55, 7.55], [8.46, 9.85, 3.3], [8.58, 4.15, 3.85], [1.65, 8.38, 9.37], [0.44, 9.75, 3.32], [9.83, 7.9, 1.85], [3.7, 5.93, 8.39], [4.05, 1.28, 9.58], [6.66, 0.45, 9.23], [10.18, 7.69, 4.74], [10.43, 5.65, 7.17], [6.16, 4.14, 2.58], [2.73, 5.39, 2.52], [8.91, 1.4, 5.27], [6.38, 3.01, 8.57], [2.17, 9.48, 5.83]], "Si": [[2.67, 7.99, 5.69], [2.35, 7.9, 10.7], [9.0, 0.57, 6.7], [4.76, 0.9, 0.16], [7.39, 1.83, 8.97], [10.11, 4.46, 3.45], [9.35, 3.47, 10.54], [4.49, 6.2, 9.8], [7.4, 5.54, 6.4], [0.83, 1.38, 6.79], [3.28, 1.28, 2.75]]}}, "density": {"method": "The volume that VASP's r²SCAN+rVV10 gave after the learned potential's quench.", "known_error": "It was 4% from the measured density (root mean square) in 45 oxide glasses and dense films.", "g_per_cm3": 2.77}, "thermal_conductivity": {"method": "Calculated by the harmonic theory of Allen and Feldman, in r²SCAN+rVV10 without spin, by our plane-wave PAW DFT code. That relaxed the cell's atoms again at its volume, to 0.003 eV/Å, and found its force constants by perturbation theory, at 500 eV and Γ. They were interpolated to 4×4×4 wavevectors, with the long-ranged forces of the Born charges. A mode's diffusivity sums its couplings to the others by the heat flux, and we gave that sum's delta function a Gaussian's standard deviation of 1.4 meV, which is four spacings of the lower half of the modes. The modes have Bose–Einstein statistics, and the structure is frozen at every temperature. Anharmonicity, the long free paths of sound waves, any electrons' heat and a film's interfaces are left out.", "known_error": "It usually reads low, and it failed its check on films. For about 55 bulk oxide glasses at room temperature, it gave a median 0.8 of the measured value, and 0.65 to 1.1 for eight in ten. About a quarter of those were measured as diffusivities, which we multiplied by our own heat capacities. For 19 oxide and nitride films the median was 0.8 too, but that range was 0.5 to 1.6, and it predicted the changes between one laboratory's films no better than assuming none. In–Zn and In–Ga–Zn oxides read 0.45 to 0.75, and no oxide of Hf or Zr could be checked. Other temperatures are nearly unchecked, and the cold values can be much lower still, as Si₃N₄'s was at 100 K.", "at_300_k_w_per_m_k": 1.03, "along_x_y_and_z_at_300_k_w_per_m_k": [1.06, 0.899, 1.12], "by_temperature_w_per_m_k": {"100 K": 0.473, "150 K": 0.689, "200 K": 0.842, "250 K": 0.95, "300 K": 1.03, "400 K": 1.13, "500 K": 1.19, "600 K": 1.23}}, "dielectric_response": {"method": "Perturbation theory in r²SCAN+rVV10 by our DFT code, on a shifted 2×2×2 mesh, with the ions' part from the harmonic modes at Γ. One soft mode can dominate that part in a cell.", "known_error": "These weren't themselves checked against measurements. In 356 oxide cells both constants were a median 2% above those of a method in VASP, whose static constant erred by about 25% against measured oxides. That one was 1.6 to 1.8 times too high for five of nine films with much La or Zr, and only 0.4 to 0.6 of the four highest measured constants, those of Nb₂O₅, SrTa₂O₆, LaLuO₃ and a bismuth borate.", "electronic_dielectric_constant": 2.6, "static_dielectric_constant": 7.48, "mean_born_charges_e": {"Al": 2.63, "Ca": 2.36, "O": -1.75, "Si": 3.06}}, "run_times": ["r²SCAN+rVV10 relaxation, perturbation theory with a field and Allen–Feldman sums in our DFT code (99 atoms): 407 s on 16 vCPUs (AMD EPYC)."]}